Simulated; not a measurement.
{"formula": "Sn(PF6)F", "space_group": "P1", "property": "band gap", "method": {"name": "HSE06, without phonons or spin–orbit coupling, but for the values that name the coupling", "program": "dft"}, "notes": ["The change that spin–orbit coupling makes to the gap is from HSE06 made self-consistent with it.", "Coordinates of k are in the reciprocal axes of the conventional cell."], "values": {"band_gap_eV": 6.24, "gap_type": "indirect", "valence_top_at": "Γ", "conduction_bottom_at": "zone-boundary point k = (0, 0.5, −0.5)", "least_direct_gap_eV": 6.28, "least_direct_gap_at": "zone-boundary point k = (0, 0.5, −0.5)", "band_gap_with_spin_orbit_eV": 6.2, "least_direct_gap_with_spin_orbit_eV": 6.23}, "structure": {"cell": {"a": 4.697, "b": 6.998, "c": 7.218, "alpha": 105.32, "beta": 103.42, "gamma": 90.5}, "sites": [["Sn", "1a", 0, 0, 0], ["Sn", "1a", 0.3491, 0.6933, 0.597], ["P", "1a", 0.5954, 0.5394, 0.0864], ["P", "1a", 0.887, 0.158, 0.5167], ["F", "1a", 0.0279, 0.9495, 0.4279], ["F", "1a", 0.0847, 0.1621, 0.7375], ["F", "1a", 0.1533, 0.2774, 0.4795], ["F", "1a", 0.3365, 0.4197, 0.1269], ["F", "1a", 0.3923, 0.5331, 0.8649], ["F", "1a", 0.4656, 0.7466, 0.1751], ["F", "1a", 0.5396, 0.9243, 0.868], ["F", "1a", 0.627, 0.0338, 0.5547], ["F", "1a", 0.6955, 0.1438, 0.2962], ["F", "1a", 0.7233, 0.3342, 0.9894], ["F", "1a", 0.7583, 0.3624, 0.6064], ["F", "1a", 0.8007, 0.5497, 0.301], ["F", "1a", 0.8573, 0.6612, 0.0399], ["F", "1a", 0.986, 0.7701, 0.7274]], "relaxed_in": "r²SCAN+rVV10", "starting_structure": "a guess, made by putting other elements into another crystal's structure, and relaxing or resizing it with learned potentials"}, "ground_state": {"method": "r²SCAN+rVV10", "program": "dft", "energy_above_hull_meV_per_atom": 0, "band_gap_eV": 5.42, "band_gap_with_spin_orbit_eV": 5.37, "magnetic_order": "none"}, "notes_on_the_results": {"on_the_method": {"known_error": "In our tests on 19 halides to which it gave over 6 eV, HSE06 was 2 eV narrower than the measured gap on average."}}, "run_times": {"this_property": ["HSE06 single point with band energies, 2 runs (18 atoms): 22 s (16 k-points, bands at 1 k-point) and 39 s (36 k-points, bands at 7 k-points) on 16 vCPUs (AMD EPYC).", "HSE06+SOC single point with band energies (18 atoms, 16 k-points, bands at 1 k-point): 2.8 min on 16 vCPUs (AMD EPYC).", "Together these used 61 vCPU-minutes."]}}